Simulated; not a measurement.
{"series": "Guests making the same hops into vacancies of amorphous W₄N: hop 4, between sites of W", "what_changes": "the guest", "about": "These values are gathered from the members' own records, and the series may have further members that aren't given here. A pair of members is compared in the methods that have both. The methods disagree on it if two put it in opposite orders, each by more than any stated margin, and it's otherwise too close to tell if one is within that margin. Signs are counted likewise. A percentage is null where the mean size is within the margin. Agreement between methods doesn't show that they're right.", "quantities": [{"quantity": "the energy of putting the guest on that site, against both elements, in eV", "methods_and_checks": ["Plane-wave PAW DFT, on paths that a learned potential proposed, in cells of 100 to 120 atoms that learned potentials quenched. The other methods are single points on them, and PBEsol's and RPBE's are scaled to their own volumes. This sort of host hasn't been checked. In metallic glasses, changes between guests in the main method's mean activation over the host's own atom missed those in measured activation energies of diffusion by 105% of their size. Sites differ, and one guest's barriers in one host scatter by a median 60% of their mean."], "members": [{"member": "Li", "r²SCAN": 0.27, "RPBE": 0.31}, {"member": "Be", "r²SCAN": -0.32, "PBEsol": -0.54, "RPBE": -0.34}, {"member": "B", "r²SCAN": 0.45, "PBEsol": 0.34, "RPBE": 0.46}, {"member": "Na", "r²SCAN": 1.98, "PBEsol": 2.03, "RPBE": 2.15}, {"member": "Mg", "r²SCAN": 0.22, "PBEsol": 0.25, "RPBE": 0.28}, {"member": "Al", "r²SCAN": -0.72, "PBEsol": -0.84, "RPBE": -0.61}, {"member": "Si", "r²SCAN": -0.71, "PBEsol": -1.05, "RPBE": -0.67}, {"member": "P", "r²SCAN": -1.0, "PBEsol": -1.45, "RPBE": -0.89}, {"member": "K", "r²SCAN": 4.3, "PBEsol": 4.13, "RPBE": 4.54}, {"member": "Ti", "r²SCAN": -1.1, "PBEsol": -1.01, "RPBE": -0.98}, {"member": "V", "r²SCAN": -0.6, "PBEsol": -0.54, "RPBE": -0.54}, {"member": "Cr"}, {"member": "Mn"}, {"member": "Fe"}, {"member": "Co"}, {"member": "Ni"}, {"member": "Cu", "PBEsol": -0.14}, {"member": "Zn", "r²SCAN": 0.01, "PBEsol": -0.14, "RPBE": 0.14}, {"member": "Ga", "r²SCAN": -0.36, "PBEsol": -0.58, "RPBE": -0.22}, {"member": "Ge", "r²SCAN": -0.31, "PBEsol": -0.64, "RPBE": -0.24}, {"member": "Y", "PBEsol": 0.07, "RPBE": 0.17}, {"member": "Zr", "r²SCAN": -0.89, "PBEsol": -0.82, "RPBE": -0.78}, {"member": "Nb", "r²SCAN": -0.65, "PBEsol": -0.55, "RPBE": -0.56}, {"member": "Mo", "r²SCAN": -0.23, "PBEsol": -0.19, "RPBE": -0.2}, {"member": "Ru", "r²SCAN": -0.38, "PBEsol": -0.44, "RPBE": -0.32}, {"member": "Rh", "r²SCAN": -0.72, "PBEsol": -0.82, "RPBE": -0.66}, {"member": "Pd", "r²SCAN": -0.33, "PBEsol": -0.53, "RPBE": -0.29}, {"member": "Ag", "r²SCAN": 1.0, "PBEsol": 0.74, "RPBE": 1.04}, {"member": "In", "r²SCAN": 0.64, "PBEsol": 0.48, "RPBE": 0.89}, {"member": "Sn", "r²SCAN": 0.37, "PBEsol": 0.12, "RPBE": 0.5}, {"member": "Sb", "r²SCAN": 0.36, "PBEsol": 0.01, "RPBE": 0.45}, {"member": "La", "r²SCAN": 1.29, "PBEsol": 0.99, "RPBE": 1.28}, {"member": "Hf", "r²SCAN": -0.95, "PBEsol": -0.85, "RPBE": -0.81}, {"member": "Ta", "r²SCAN": -0.64, "PBEsol": -0.55, "RPBE": -0.56}, {"member": "Re", "r²SCAN": -0.21, "PBEsol": -0.14, "RPBE": -0.14}, {"member": "Ir", "r²SCAN": -0.83, "PBEsol": -0.89, "RPBE": -0.74}, {"member": "Pt", "r²SCAN": -0.93, "PBEsol": -1.03, "RPBE": -0.83}, {"member": "Au", "r²SCAN": 0.24, "PBEsol": 0.02, "RPBE": 0.31}, {"member": "Bi", "r²SCAN": 1.59, "PBEsol": 1.2, "RPBE": 1.64}]}, {"quantity": "the guest's binding to the vacancy, positive where they attract, in eV", "methods_and_checks": ["Plane-wave PAW DFT, on paths that a learned potential proposed, in cells of 100 to 120 atoms that learned potentials quenched. The other methods are single points on them, and PBEsol's and RPBE's are scaled to their own volumes. This sort of host hasn't been checked. In metallic glasses, changes between guests in the main method's mean activation over the host's own atom missed those in measured activation energies of diffusion by 105% of their size. Sites differ, and one guest's barriers in one host scatter by a median 60% of their mean."], "members": [{"member": "Li", "note": "The guest's places with and without the vacancy are 2.4 Å apart, so the difference between two sites would count as binding."}, {"member": "Be", "r²SCAN": -0.46, "PBEsol": -0.59, "RPBE": -0.45}, {"member": "B", "note": "Its record lists a doubt.", "r²SCAN": -0.47, "PBEsol": -0.64, "RPBE": -0.44}, {"member": "Na", "note": "The guest's places with and without the vacancy are 1.8 Å apart, so the difference between two sites might count as binding."}, {"member": "Mg", "note": "The guest's places with and without the vacancy are 2.2 Å apart, so the difference between two sites would count as binding."}, {"member": "Al", "note": "The guest's places with and without the vacancy are 1.0 Å apart, so the difference between two sites might count as binding."}, {"member": "Si", "r²SCAN": 0.29, "PBEsol": 0.28, "RPBE": 0.31}, {"member": "P", "note": "The pair falls from its start with hardly any barrier, so that is no resting place."}, {"member": "K", "note": "The guest's places with and without the vacancy are 1.4 Å apart, so the difference between two sites might count as binding."}, {"member": "Ti", "note": "The guest's places with and without the vacancy are 1.1 Å apart, so the difference between two sites might count as binding."}, {"member": "V", "r²SCAN": -0.07, "RPBE": -0.05}, {"member": "Cr"}, {"member": "Mn"}, {"member": "Fe"}, {"member": "Co"}, {"member": "Ni"}, {"member": "Cu", "r²SCAN": -0.01, "PBEsol": -0.2, "RPBE": 0.09}, {"member": "Zn", "note": "Beside the vacancy the guest led to an arrangement that is lower for the host's own atom too, and that gain would count as binding."}, {"member": "Ga", "note": "Beside the vacancy the guest led to an arrangement that is lower for the host's own atom too, and that gain would count as binding."}, {"member": "Ge", "note": "Beside the vacancy the guest led to an arrangement that is lower for the host's own atom too, and that gain would count as binding."}, {"member": "Y", "note": "The guest's places with and without the vacancy are 2.2 Å apart, so the difference between two sites would count as binding."}, {"member": "Zr", "note": "The guest's places with and without the vacancy are 1.4 Å apart, so the difference between two sites might count as binding."}, {"member": "Nb", "note": "The guest's places with and without the vacancy are 1.1 Å apart, so the difference between two sites might count as binding."}, {"member": "Mo", "r²SCAN": -0.03, "PBEsol": 0.05, "RPBE": 0.0}, {"member": "Ru", "r²SCAN": -0.27, "PBEsol": -0.33, "RPBE": -0.22}, {"member": "Rh", "note": "The guest's places with and without the vacancy are 1.0 Å apart, so the difference between two sites might count as binding."}, {"member": "Pd", "note": "Beside the vacancy the guest led to an arrangement that is lower for the host's own atom too, and that gain would count as binding."}, {"member": "Ag", "note": "Beside the vacancy the guest led to an arrangement that is lower for the host's own atom too, and that gain would count as binding."}, {"member": "In", "note": "The guest's places with and without the vacancy are 1.0 Å apart, so the difference between two sites might count as binding."}, {"member": "Sn", "note": "Beside the vacancy the guest led to an arrangement that is lower for the host's own atom too, and that gain would count as binding."}, {"member": "Sb", "note": "Beside the vacancy the guest led to an arrangement that is lower for the host's own atom too, and that gain would count as binding."}, {"member": "La", "note": "The guest's places with and without the vacancy are 1.9 Å apart, so the difference between two sites would count as binding."}, {"member": "Hf", "note": "The guest's places with and without the vacancy are 1.3 Å apart, so the difference between two sites might count as binding."}, {"member": "Ta", "note": "The guest's places with and without the vacancy are 1.0 Å apart, so the difference between two sites might count as binding."}, {"member": "Re", "note": "Beside the vacancy the guest led to an arrangement that is lower for the host's own atom too, and that gain would count as binding."}, {"member": "Ir", "note": "Beside the vacancy the guest led to an arrangement that is lower for the host's own atom too, and that gain would count as binding."}, {"member": "Pt", "note": "Beside the vacancy the guest led to an arrangement that is lower for the host's own atom too, and that gain would count as binding."}, {"member": "Au", "note": "Beside the vacancy the guest led to an arrangement that is lower for the host's own atom too, and that gain would count as binding."}, {"member": "Bi", "note": "Beside the vacancy the guest led to an arrangement that is lower for the host's own atom too, and that gain would count as binding."}]}, {"quantity": "the hop's barrier, in eV", "methods_and_checks": ["Plane-wave PAW DFT, on paths that a learned potential proposed, in cells of 100 to 120 atoms that learned potentials quenched. The other methods are single points on them, and PBEsol's and RPBE's are scaled to their own volumes. This sort of host hasn't been checked. In metallic glasses, changes between guests in the main method's mean activation over the host's own atom missed those in measured activation energies of diffusion by 105% of their size. Sites differ, and one guest's barriers in one host scatter by a median 60% of their mean."], "members": [{"member": "Li", "note": "From both sites the guest relaxed to within 1 Å of one place, so it makes no hop between them."}, {"member": "Be", "r²SCAN": 0.42, "PBEsol": 0.52, "RPBE": 0.47}, {"member": "B", "note": "Its record lists a doubt.", "PBEsol": 0.05, "RPBE": 0.17}, {"member": "Na", "note": "From both sites the guest relaxed to within 1 Å of one place, so it makes no hop between them."}, {"member": "Mg", "note": "From both sites the guest relaxed to within 1 Å of one place, so it makes no hop between them."}, {"member": "Al", "note": "The guest hardly rests at its start, as its path rises by under 0.05 eV, on the band or in the single points."}, {"member": "Si", "note": "From both sites the guest relaxed to within 1 Å of one place, so it makes no hop between them."}, {"member": "P", "note": "The guest hardly rests at its start, as its path rises by under 0.05 eV, on the band or in the single points."}, {"member": "K", "note": "From both sites the guest relaxed to within 1 Å of one place, so it makes no hop between them."}, {"member": "Ti", "r²SCAN": 0.62, "PBEsol": 0.49, "RPBE": 0.55}, {"member": "V", "r²SCAN": 0.48, "PBEsol": 0.53, "RPBE": 0.53}, {"member": "Cr"}, {"member": "Mn"}, {"member": "Fe"}, {"member": "Co"}, {"member": "Ni"}, {"member": "Cu", "r²SCAN": 0.32, "PBEsol": 0.34, "RPBE": 0.36}, {"member": "Zn", "note": "From both sites the guest relaxed to within 1 Å of one place, so it makes no hop between them."}, {"member": "Ga", "note": "From both sites the guest relaxed to within 1 Å of one place, so it makes no hop between them."}, {"member": "Ge", "note": "From both sites the guest relaxed to within 1 Å of one place, so it makes no hop between them."}, {"member": "Y", "note": "From both sites the guest relaxed to within 1 Å of one place, so it makes no hop between them."}, {"member": "Zr", "note": "From both sites the guest relaxed to within 1 Å of one place, so it makes no hop between them."}, {"member": "Nb", "r²SCAN": 0.73, "PBEsol": 0.59, "RPBE": 0.69}, {"member": "Mo", "r²SCAN": 0.54, "PBEsol": 0.48, "RPBE": 0.49}, {"member": "Ru", "r²SCAN": 0.25, "PBEsol": 0.24, "RPBE": 0.19}, {"member": "Rh", "note": "Its record lists a doubt.", "r²SCAN": 0.23, "PBEsol": 0.23, "RPBE": 0.22}, {"member": "Pd", "r²SCAN": 0.24, "PBEsol": 0.25, "RPBE": 0.2}, {"member": "Ag", "note": "From both sites the guest relaxed to within 1 Å of one place, so it makes no hop between them."}, {"member": "In", "note": "From both sites the guest relaxed to within 1 Å of one place, so it makes no hop between them."}, {"member": "Sn", "note": "From both sites the guest relaxed to within 1 Å of one place, so it makes no hop between them."}, {"member": "Sb", "note": "From both sites the guest relaxed to within 1 Å of one place, so it makes no hop between them."}, {"member": "La", "note": "From both sites the guest relaxed to within 1 Å of one place, so it makes no hop between them."}, {"member": "Hf", "note": "Its record lists a doubt.", "r²SCAN": 0.25, "PBEsol": 0.23, "RPBE": 0.23}, {"member": "Ta", "r²SCAN": 0.85, "PBEsol": 0.62, "RPBE": 0.8}, {"member": "W", "r²SCAN": 0.61, "PBEsol": 0.49, "RPBE": 0.56}, {"member": "Re", "r²SCAN": 0.56, "PBEsol": 0.38, "RPBE": 0.56}, {"member": "Ir", "note": "Its record lists a doubt.", "PBEsol": 0.41}, {"member": "Pt", "note": "From both sites the guest relaxed to within 1 Å of one place, so it makes no hop between them."}, {"member": "Au", "note": "From both sites the guest relaxed to within 1 Å of one place, so it makes no hop between them."}, {"member": "Bi", "note": "From both sites the guest relaxed to within 1 Å of one place, so it makes no hop between them."}]}, {"quantity": "the energy of forming the vacancy beside the guest and making the hop, over that for the host's own atom, in eV", "methods_and_checks": ["Plane-wave PAW DFT, on paths that a learned potential proposed, in cells of 100 to 120 atoms that learned potentials quenched. The other methods are single points on them, and PBEsol's and RPBE's are scaled to their own volumes. This sort of host hasn't been checked. In metallic glasses, changes between guests in the main method's mean activation over the host's own atom missed those in measured activation energies of diffusion by 105% of their size. Sites differ, and one guest's barriers in one host scatter by a median 60% of their mean."], "members": [{"member": "Li", "note": "From both sites the guest relaxed to within 1 Å of one place, so it makes no hop between them."}, {"member": "Be", "r²SCAN": 0.27, "PBEsol": 0.62, "RPBE": 0.36}, {"member": "B", "note": "Its record lists a doubt.", "r²SCAN": -0.04, "PBEsol": 0.2, "RPBE": 0.05}, {"member": "Na", "note": "From both sites the guest relaxed to within 1 Å of one place, so it makes no hop between them."}, {"member": "Mg", "note": "From both sites the guest relaxed to within 1 Å of one place, so it makes no hop between them."}, {"member": "Al", "note": "The guest hardly rests at its start, as its path rises by under 0.05 eV, on the band or in the single points."}, {"member": "Si", "note": "From both sites the guest relaxed to within 1 Å of one place, so it makes no hop between them."}, {"member": "P", "note": "The guest hardly rests at its start, as its path rises by under 0.05 eV, on the band or in the single points."}, {"member": "K", "note": "From both sites the guest relaxed to within 1 Å of one place, so it makes no hop between them."}, {"member": "Ti", "note": "The guest's places with and without the vacancy are 1.1 Å apart, so the difference between two sites might count as binding."}, {"member": "V", "r²SCAN": -0.06, "PBEsol": 0.13, "RPBE": 0.02}, {"member": "Cr"}, {"member": "Mn"}, {"member": "Fe"}, {"member": "Co"}, {"member": "Ni"}, {"member": "Cu", "r²SCAN": -0.29, "PBEsol": 0.05, "RPBE": -0.29}, {"member": "Zn", "note": "From both sites the guest relaxed to within 1 Å of one place, so it makes no hop between them."}, {"member": "Ga", "note": "From both sites the guest relaxed to within 1 Å of one place, so it makes no hop between them."}, {"member": "Ge", "note": "From both sites the guest relaxed to within 1 Å of one place, so it makes no hop between them."}, {"member": "Y", "note": "From both sites the guest relaxed to within 1 Å of one place, so it makes no hop between them."}, {"member": "Zr", "note": "From both sites the guest relaxed to within 1 Å of one place, so it makes no hop between them."}, {"member": "Nb", "note": "The guest's places with and without the vacancy are 1.1 Å apart, so the difference between two sites might count as binding."}, {"member": "Mo", "r²SCAN": -0.04, "PBEsol": -0.06, "RPBE": -0.07}, {"member": "Ru", "r²SCAN": -0.09, "PBEsol": 0.08, "RPBE": -0.14}, {"member": "Rh", "note": "The guest's places with and without the vacancy are 1.0 Å apart, so the difference between two sites might count as binding."}, {"member": "Pd", "note": "Beside the vacancy the guest led to an arrangement that is lower for the host's own atom too, and that gain would count as binding."}, {"member": "Ag", "note": "From both sites the guest relaxed to within 1 Å of one place, so it makes no hop between them."}, {"member": "In", "note": "From both sites the guest relaxed to within 1 Å of one place, so it makes no hop between them."}, {"member": "Sn", "note": "From both sites the guest relaxed to within 1 Å of one place, so it makes no hop between them."}, {"member": "Sb", "note": "From both sites the guest relaxed to within 1 Å of one place, so it makes no hop between them."}, {"member": "La", "note": "From both sites the guest relaxed to within 1 Å of one place, so it makes no hop between them."}, {"member": "Hf", "note": "The guest's places with and without the vacancy are 1.3 Å apart, so the difference between two sites might count as binding."}, {"member": "Ta", "note": "The guest's places with and without the vacancy are 1.0 Å apart, so the difference between two sites might count as binding."}, {"member": "Re", "note": "Beside the vacancy the guest led to an arrangement that is lower for the host's own atom too, and that gain would count as binding."}, {"member": "Ir", "note": "Beside the vacancy the guest led to an arrangement that is lower for the host's own atom too, and that gain would count as binding."}, {"member": "Pt", "note": "From both sites the guest relaxed to within 1 Å of one place, so it makes no hop between them."}, {"member": "Au", "note": "From both sites the guest relaxed to within 1 Å of one place, so it makes no hop between them."}, {"member": "Bi", "note": "From both sites the guest relaxed to within 1 Å of one place, so it makes no hop between them."}]}]}